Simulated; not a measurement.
{"formula": "C5H6N4OS", "space_group": "C2/c", "property": "band gap", "method": {"name": "HSE06, without phonons or spin–orbit coupling, but for the values that name the coupling", "program": "dft", "known_error": ""}, "notes": ["Coordinates of k are in the reciprocal axes of the conventional cell."], "values": {"band_gap_eV": 3.32, "gap_type": "indirect", "valence_top_at": "Γ", "conduction_bottom_at": "zone-boundary point k = (1, 0, 0)", "least_direct_gap_eV": 3.4, "least_direct_gap_at": "zone-boundary point k = (1, 0, 0)", "band_gap_with_spin_orbit_eV": 3.32}, "structure": {"cell": {"a": 15.091, "b": 7.566, "c": 12.199, "beta": 102.13}, "sites": [["C", "8f", 0.1142, 0.1306, 0.0442], ["C", "8f", 0.1347, 0.1738, 0.8549], ["C", "8f", 0.1806, 0.383, 0.39], ["C", "8f", 0.1953, 0.0347, 0.0571], ["C", "8f", 0.2401, 0.0137, 0.9683], ["H", "8f", 0.0312, 0.2786, 0.9186], ["H", "8f", 0.0439, 0.467, 0.132], ["H", "8f", 0.1014, 0.3996, 0.5803], ["H", "8f", 0.1053, 0.2372, 0.7756], ["H", "8f", 0.1282, 0.3076, 0.3356], ["H", "8f", 0.2377, 0.0567, 0.7283], ["O", "8f", 0.0574, 0.4069, 0.6305], ["N", "8f", 0.0897, 0.2, 0.9379], ["N", "8f", 0.1827, 0.418, 0.4971], ["N", "8f", 0.2097, 0.0822, 0.8648], ["N", "8f", 0.2479, 0.0502, 0.6466], ["S", "8f", 0.051, 0.1601, 0.1408]], "relaxed_in": "r²SCAN+rVV10", "starting_structure": "a measured one from the Crystallography Open Database"}, "ground_state": {"method": "r²SCAN+rVV10", "program": "dft", "energy_above_hull_meV_per_atom": 126, "band_gap_eV": 2.59, "magnetic_order": "none"}, "notes_on_the_results": {"notes": ["Spin–orbit coupling doesn't change the gap in r²SCAN on this structure, and so is taken not to change HSE06's.", "The remaining notes are on the crystal's structure and ground state.", "Its volume ends 5% smaller than in the measured structure from which it began. The calculation leaves out thermal and zero-point expansion."]}, "run_times": {"this_property": ["HSE06 single point with band energies (68 atoms, 18 k-points, bands at 4 k-points): 85 s on 32 vCPUs (Intel Xeon).", "r²SCAN single point, 2 runs (68 atoms): 11 s (18 k-points) and 23 s (64 k-points) on 16 vCPUs (Intel Xeon).", "r²SCAN single point with band energies, 2 runs (68 atoms, 18 k-points): 15 s (bands at 10 k-points) and 40 s (bands at 52 k-points) on 16 vCPUs (Intel Xeon).", "r²SCAN+SOC single point with band energies (68 atoms, 18 k-points, with a search for the band edges over many further k-points): 52 s on 16 vCPUs (Intel Xeon).", "Together these used 83 vCPU-minutes.", "Of these, the runs added for a study of the band edges with spin–orbit coupling (methods run: r²SCAN, r²SCAN+SOC) used 38 vCPU-minutes.", "A calculation may also rest on runs that weren't added for it."]}}